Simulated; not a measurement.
{"formula": "RbTh2(PO4)3", "space_group": "C2/c", "property": "effective masses", "method": {"name": "r²SCAN without spin–orbit coupling or phonons, as the bare bands' conductivity masses, averaged over each edge's carriers at 300 K", "program": "The DFT code and BoltzTraP2 26.3.1"}, "notes": ["A carrier's mass is the harmonic mean over directions.", "The distance to the next band is the least at one k-point, among the states within 0.1 eV of the edge.", "A density-of-states mass gives the effective density of states at 300 K, and can lie under the conductivity mass where a band isn't parabolic.", "In reality an actinide's 5f bands are much changed by spin–orbit coupling and by correlation, which are left out, so the figures for any edge that is made of them are only a rough guide.", "Coordinates of k are in the reciprocal axes of the conventional cell.", "The remaining notes are on the crystal's structure and ground state.", "The gap in r²SCAN is typically 20 to 30% too narrow, by our tests."], "caution": "Some of these results are doubtful; see the notes after them.", "structure": {"cell": {"a": 17.826, "b": 6.913, "c": 8.164, "beta": 102.45}, "sites": [["Rb", "4e", 0, 0.0947, 0.25], ["Th", "8f", 0.1542, 0.4067, 0.0331], ["P", "4e", 0, 0.5957, 0.25], ["P", "8f", 0.1915, 0.0899, 0.6822], ["O", "8f", 0.0264, 0.2841, 0.9099], ["O", "8f", 0.0715, 0.47, 0.2443], ["O", "8f", 0.1444, 0.0953, 0.1517], ["O", "8f", 0.1547, 0.2546, 0.5697], ["O", "8f", 0.2035, 0.1518, 0.8701], ["O", "8f", 0.224, 0.4496, 0.3302]], "relaxed_in": "r²SCAN", "starting_structure": "a calculated one from the Materials Project"}, "values": {"electron_mass_mₑ": 29, "electron_masses_by_direction_mₑ": {"at 21° from c": 19, "along b": 38, "at 7° from [101]": 44}, "electron_density_of_states_mass_mₑ": 20, "effective_density_of_conduction_states_at_300_K_per_cm3": 2.3e+21, "conduction_bottom_at": "near k = (0.58, 0.06, −0.2)", "distance_to_the_next_conduction_band_eV": 0.0, "hole_mass_mₑ": 4.3, "hole_masses_by_direction_mₑ": {"along b": 2.1, "at 4° from c": 5.4, "at 4° from the normal to the bc plane": 29}, "hole_density_of_states_mass_mₑ": 5.6, "effective_density_of_valence_states_at_300_K_per_cm3": 3.3e+20, "valence_top_at": "Γ", "distance_to_the_next_valence_band_eV": 0.0}, "ground_state": {"method": "r²SCAN", "program": "dft", "energy_above_hull_meV_per_atom": 0, "magnetic_order": "none"}, "notes_on_the_results": {"notes": ["HSE06 puts the conduction bottom near k = (1, 0.2, 0), so the electrons' masses may differ from these."], "on_the_method": {"known_error": "We have no test on bands as narrow as its electrons' and holes', whose masses depend strongly on the functional, and whose real carriers often hop as small polarons."}}, "run_times": {"this_property": ["r²SCAN single point with band energies, 6 runs (36 atoms, 30 k-points): from 8 s (bands at 1 k-point) to 94 s (bands at 320 k-points) on 16 vCPUs (AMD EPYC), summing to 4.5 min.", "BoltzTraP2, band interpolation and Boltzmann transport (36 atoms, 27 bands, 290 irreducible k-points): 8 s on 4 vCPUs (Intel Xeon).", "Together these used 73 vCPU-minutes."]}}